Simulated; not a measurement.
{"series": "On SnF₄(001), a reagent hands one acac to one Sn atom, and leaves with one of the surface's halogen atoms", "what_changes": "the reagent", "about": "These values are gathered from the members' own records, and the series may have further members that aren't given here. A pair of members is compared in the methods that have both. The methods disagree on it if two put it in opposite orders, each by more than any stated margin, and it's otherwise too close to tell if one is within that margin. Signs are counted likewise. A percentage is null where the mean size is within the margin. Agreement between methods doesn't show that they're right.", "quantities": [{"quantity": "the reaction energy, in eV", "methods_and_checks": ["A model of a step in thermal atomic layer etching. Materials and reagents are varied systematically, so this pair needn't be a known or workable etch. A star marks what is bound to the surface. Each gas is the one written molecule, though some would condense or form dimers, as those of Al and Ga do strongly. Plane-wave PAW DFT on slabs in the DFT code, with no zero-point terms. A learned potential proposed the structures, r²SCAN+rVV10 converged them, and any other method is a single point on those. This sort missed our check against the temperatures at which chlorosilanes begin to exchange Cl for F on fluoride powders, which tests only an order. Over 14 cases, the path's highest point over the free reagent in r²SCAN+rVV10 put 16 of 22 like pairs (73%) in the measured order, where the mark was 75% and chance gives 50%. No other reagent or sort of surface was tested. Si(CH₃)₄, which doesn't react, lay above SiCl₄ on 5 of the 5 fluorides that have both values, where the mark was 5 of 6. No single step's measured barrier was found. RPBE has no dispersion term, so can put a state that dispersion binds, as it does a large adsorbed molecule, far too high. The methods' agreement is therefore also counted without it. A search with twice the effort and another seed led DFT to a highest saddle or a product over 0.1 eV lower in 8 of 28 repeated cases (by up to 1.19 eV), and to another sort of outcome in 3. On bare oxides alone, it found a lower one in 4 of 7. "], "members": [{"member": "Hacac", "note": "F* + Hacac → acac* + HF. acac is acetylacetonate.", "r²SCAN+rVV10": -0.6, "HSE06-D3(BJ)": -0.53, "rev-vdW-DF2": -0.54, "RPBE": 0.18, "ωB97M-V": -0.68}, {"member": "Sn(acac)₂", "note": "F* + Sn(acac)₂ → acac* + SnF(acac). acac is acetylacetonate. Its own record lists a doubt.", "r²SCAN+rVV10": -0.83, "HSE06-D3(BJ)": -0.76, "rev-vdW-DF2": -0.81, "RPBE": -0.4, "ωB97M-V": -0.83}], "agreement": {"margin": 0.03, "all methods but RPBE": {"on_each_member's_sign": {"agree": 2, "disagree": 0}, "on_each_pair's_order": {"agree": 1, "disagree": 0}}, "all methods": {"on_each_member's_sign": {"agree": 1, "disagree": 1}, "on_each_pair's_order": {"agree": 1, "disagree": 0}}, "HSE06-D3(BJ) against r²SCAN+rVV10": {"on_each_member's_sign": {"agree": 2, "disagree": 0}, "on_each_pair's_order": {"agree": 1, "disagree": 0}, "mean_difference": 0.07, "mean_absolute_difference_as_percent_of_the_mean_size": 9.8, "mean_absolute_difference_in_changes_between_members_as_percent_of_their_mean_size": 0.0}, "rev-vdW-DF2 against r²SCAN+rVV10": {"on_each_member's_sign": {"agree": 2, "disagree": 0}, "on_each_pair's_order": {"agree": 1, "disagree": 0}, "mean_difference": 0.04, "mean_absolute_difference_as_percent_of_the_mean_size": 5.6, "mean_absolute_difference_in_changes_between_members_as_percent_of_their_mean_size": 17.4}, "ωB97M-V against r²SCAN+rVV10": {"on_each_member's_sign": {"agree": 2, "disagree": 0}, "on_each_pair's_order": {"agree": 1, "disagree": 0}, "mean_difference": -0.04, "mean_absolute_difference_as_percent_of_the_mean_size": 5.6, "mean_absolute_difference_in_changes_between_members_as_percent_of_their_mean_size": 34.8}, "RPBE against r²SCAN+rVV10": {"on_each_member's_sign": {"agree": 1, "disagree": 1}, "on_each_pair's_order": {"agree": 1, "disagree": 0}, "mean_difference": 0.605, "mean_absolute_difference_as_percent_of_the_mean_size": 84.6, "mean_absolute_difference_in_changes_between_members_as_percent_of_their_mean_size": 152.2}}}]}